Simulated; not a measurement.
{"formula": "CsTi3O(PO4)(P2O7)2", "space_group": "Cm", "property": "lattice thermal conductivity", "of": {"temperature_K": 600}, "method": {"name": "the phonons' Boltzmann equation by relaxation times, with three-phonon and isotope scattering, and wave-like tunnelling between branches, on forces from r²SCAN", "program": "The DFT code and phono3py 4.13, with our own scripts for the force constants", "known_error": "In our tests near 300 K, some in PBEsol, crystals that were too anharmonic for this method or had imaginary modes came out at 0.3 to 4 times the measured value."}, "notes": ["The crystal is taken as perfectly ordered, and any mixing of its elements on one kind of site, as in a solid solution, would usually lower the conductivity, and greatly if their masses differ widely.", "An element's sites are numbered in the order in which the structure lists them.", "Wavevectors q are in the reciprocal axes of the conventional cell. After ≡ comes the shortest equivalent one.", "The remaining notes are on the crystal's structure and ground state.", "In a wide-gap oxide of Ti, V, Nb, Ta, Mo or W, the gap in r²SCAN is typically 0 to 15% below the measured edge of absorption, by our tests."], "caution": "Some of these results are doubtful; see the notes after them.", "values": {"conductivity_W_per_m_K": null}, "structure": {"cell": {"a": 9.378, "b": 14.194, "c": 6.338, "beta": 105.8}, "sites": [["Cs", "2a", -0.0006, 0, 0.002], ["Ti", "2a", 0.3319, 0, 0.6798], ["Ti", "4b", 0.2309, 0.3769, 0.3431], ["P", "2a", 0.4283, 0, 0.221], ["P", "4b", 0.0975, 0.185, 0.5246], ["P", "4b", 0.1338, 0.3537, 0.794], ["O", "2a", 0.3251, 0, 0.3718], ["O", "2a", 0.3287, 0, 0.9845], ["O", "2a", 0.7829, 0, 0.3394], ["O", "4b", 0.024, 0.4109, 0.2623], ["O", "4b", 0.0965, 0.2454, 0.7384], ["O", "4b", 0.1717, 0.2408, 0.3825], ["O", "4b", 0.1792, 0.0954, 0.6191], ["O", "4b", 0.2177, 0.3558, 0.0341], ["O", "4b", 0.2345, 0.3878, 0.6584], ["O", "4b", 0.4374, 0.3374, 0.4119], ["O", "4b", 0.4864, 0.0955, 0.7432]], "relaxed_in": "r²SCAN", "starting_structure": "a calculated one from the Materials Project"}, "ground_state": {"method": "r²SCAN", "program": "dft", "energy_above_hull_meV_per_atom": 0, "magnetic_order": "none"}, "notes_on_the_results": {"notes": ["The conductivity isn't settled, since the fitted force constants give imaginary phonons, among them one of 27i cm⁻¹ at q = (1, 0, 1/2) ≡ (0, 1, 1/2) (in the Brillouin zone of Cm), with 85% of its kinetic energy on O (27% on O11 and 15% on O7), so the crystal may be unstable at 0 K in this method, though the error from the fit or the k-points can be as large in a soft mode.", "With the imaginary modes simply left out, phono3py gives 1.2 W/(m K) at 600 K, as a mean over directions, with principal values from 1.1 to 1.3. That is by relaxation times and tunnelling, and without four-phonon scattering. It may be far off, and counts as no value. In our test in DFT, five real crystals with modes of up to 110i cm⁻¹ came out at 0.3 to 1.9 times their measured conductivities.", "Its harmonic spectrum, by frozen waves, leaves it unsettled whether any mode is imaginary. The lowest came out at 17i cm⁻¹ at q = (1, 0, 1/2) ≡ (0, 1, 1/2)."]}, "run_times": {"this_property": ["Drawing of randomly displaced supercells: 5 s on 4 vCPUs (AMD EPYC).", "r²SCAN single point, 146 runs: from 7 s (84 atoms, 4 k-points) to 62 s (140 atoms, 4 k-points) on 16 vCPUs, summing to 53 min.", "r²SCAN DFPT permittivity and Born charges with their ground state (28 atoms, 24 k-points, further k-points of its own for the field's response): 27 s on 16 vCPUs (AMD EPYC).", "phono3py, harmonic phonons, after a fit of force constants to given forces (28 atoms, 210 q-points): 15 min on 32 vCPUs (AMD EPYC).", "phono3py, phonon Boltzmann transport by relaxation times with three-phonon scattering, after a fit of force constants to given forces (28 atoms, 210 q-points): 18 min on 32 vCPUs (AMD EPYC).", "Together these used 32 vCPU-hours."]}}